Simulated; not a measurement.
{"formula": "CsHF", "space_group": "I4/mmm", "property": "band gap", "method": {"name": "HSE06, without phonons or spin–orbit coupling, but for the values that name the coupling", "program": "dft"}, "notes": ["Coordinates of k are in the reciprocal axes of the conventional cell."], "values": {"band_gap_eV": 7.36, "gap_type": "direct", "valence_top_at": "zone-boundary point k = (0.5, 0.5, 0)", "conduction_bottom_at": "zone-boundary point k = (0.5, 0.5, 0)", "least_direct_gap_eV": 7.36, "band_gap_with_spin_orbit_eV": 7.31}, "structure": {"cell": {"a": 4.115, "c": 15.642}, "sites": [["Cs", "4e", 0, 0, 0.1487], ["H", "4e", 0, 0, 0.4758], ["F", "4e", 0, 0, 0.3309]], "relaxed_in": "r²SCAN+rVV10", "starting_structure": "a calculated one from the Alexandria database"}, "ground_state": {"method": "r²SCAN+rVV10", "program": "dft", "energy_above_hull_meV_per_atom": 36, "band_gap_eV": 6.07, "magnetic_order": "none"}, "notes_on_the_results": {"notes": ["The gap with spin–orbit coupling is HSE06's, less the 0.05 eV that the coupling takes from the gap in r²SCAN on this structure.", "The remaining notes are on the crystal's structure and ground state.", "The crystal's relaxation began in space group C2/m with 6 atoms in the primitive cell, and ended within 0.03 Å of the higher symmetry of space group I4/mmm."], "on_the_method": {"known_error": "In our tests on 19 halides to which it gave over 6 eV, HSE06 was 2 eV narrower than the measured gap on average."}}, "run_times": {"this_property": ["HSE06 single point with band energies (6 atoms, 48 k-points, bands at 4 k-points): 7 s on 16 vCPUs (Intel Xeon).", "r²SCAN single point, 2 runs (6 atoms): 7 s (75 k-points) and 15 s (405 k-points) on 4 vCPUs (Intel Xeon).", "r²SCAN single point with band energies, 2 runs (6 atoms, 75 k-points): 7 s (bands at 12 k-points) and 15 s (bands at 116 k-points) on 4 vCPUs (Intel Xeon).", "r²SCAN+SOC single point with band energies (6 atoms, 75 k-points, with a search for the band edges over many further k-points): 8 s on 16 vCPUs (Intel Xeon).", "Together these used 6.9 vCPU-minutes.", "Of these, the runs added for a study of the band edges with spin–orbit coupling (methods run: r²SCAN, r²SCAN+SOC) used 5.1 vCPU-minutes.", "A calculation may also rest on runs that weren't added for it."]}}